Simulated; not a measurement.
{"formula": "Ba3Lu2O5Te", "space_group": "P4/mmm", "property": "elastic stiffness", "method": {"name": "r²SCAN, from the stresses under strains of about 1% with the atoms relaxed, at 0 K", "program": "dft", "known_error": "In our tests of r²SCAN on semiconductors and insulators without moments, the bulk modulus was typically 6% from the measured one (167 crystals), and the shear modulus 4%, mostly too high (57)."}, "notes": ["The constants are the independent ones, in Voigt's notation, with x along a and y in the plane of a and b.", "The first three moduli are a polycrystal's, as Hill's means of Reuss's and Voigt's bounds, and they give the sound speeds and the Debye temperature. The hydrostatic bulk modulus is a single crystal's, in the limit of zero pressure. The minimum conductivity is Cahill's estimate of what vibrations alone would carry in the same solid fully disordered, at high temperature, and isn't the crystal's.", "An elastically stable crystal can still have unstable vibrations.", "The values leave out spin–orbit coupling.", "The remaining notes are on the crystal's structure and ground state.", "The gap in r²SCAN is typically 20 to 30% too narrow, by our tests.", "With spin–orbit coupling a gap in r²SCAN is usually too narrow, so it needn't be nearer the real one than the gap without."], "structure": {"cell": {"a": 4.364, "c": 11.771}, "sites": [["Ba", "1a", 0, 0, 0], ["Ba", "2g", 0, 0, 0.3353], ["Lu", "2h", 0.5, 0.5, 0.1756], ["O", "1c", 0.5, 0.5, 0], ["O", "4i", 0, 0.5, 0.197], ["Te", "1d", 0.5, 0.5, 0.5]], "relaxed_in": "r²SCAN", "starting_structure": "a calculated one, made by putting other elements into a structure from the Materials Project or the Crystallography Open Database and relaxing it with the learned potential PET-OMat"}, "values": {"bulk_modulus_GPa": 75.5, "shear_modulus_GPa": 42.0, "young_modulus_GPa": 106, "poisson_ratio": 0.27, "elastically_stable": true, "elastic_constants_GPa": {"C11": 156, "C12": 79.3, "C13": 42.9, "C33": 85.8, "C44": 37.4, "C66": 66.1}, "density_g_per_cm3": 7.18, "hydrostatic_bulk_modulus_GPa": 70.2, "bulk_modulus_bounds_GPa": [70.2, 80.9], "shear_modulus_bounds_GPa": [40.3, 43.7], "universal_anisotropy_index": 0.58, "bulk_over_shear_modulus": 1.8, "young_moduli_along_x_y_z_GPa": [110, 110, 70.2], "linear_compressibilities_along_x_y_z_per_TPa": [2.6, 2.6, 9.06], "longitudinal_sound_speed_km_per_s": 4.28, "transverse_sound_speed_km_per_s": 2.42, "mean_sound_speed_km_per_s": 2.69, "debye_temperature_K": 293, "minimum_lattice_thermal_conductivity_W_per_m_K": 0.68}, "ground_state": {"method": "r²SCAN", "program": "dft", "energy_above_hull_meV_per_atom": 0, "magnetic_order": "none"}, "run_times": {"this_property": ["r²SCAN relaxation in a fixed cell for the elastic constants, 5 runs (11 atoms, 100 k-points): from 9 s (2 steps) to 46 s (5 steps) on 4 vCPUs, summing to 2.3 min."]}}